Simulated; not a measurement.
{"formula": "BaCaO2", "space_group": "Pnma", "property": "point defect", "of": {"defect": "Ba on Ca's site"}, "method": {"name": "r²SCAN supercell at one k-point, searched from several starting structures in PBEsol, relaxed in VASP, given its energies by single points in our DFT code, corrected for its size, and set against HSE06's band edges", "program": "VASP 6.6.1 for the supercells' structures, with our DFT code for their energies, our DFT code for the band edges and the permittivity, and pydefect 0.10.1 for the correction", "known_error": "This sort of defect wasn't checked systematically, but donors' levels deeper than 0.1 eV were 0.4 eV from measured ones on average, and anion vacancies' 0.6 eV; formation energies were 0.5 eV off for Schottky and Frenkel pairs, nearly all in halides, and a like calculation of neutral oxygen vacancies was 0.8 eV off. All those tests but the oxygen vacancies' had VASP's energies for the supercells, and not our DFT code's. The cells weren't relaxed again in our DFT code, which would usually change the energies only slightly."}, "notes": ["Charges from +2 to −2 were calculated, in a supercell of 64 atoms whose images lie 9.7 Å apart. There, at one mean-value k-point, away from Γ, VASP relaxed 17 defect structures with PBEsol, and then, with r²SCAN, the best at each charge that the defect held. A relaxation stops, often at its first step in the second functional, once it is predicted to gain under 4 meV more in the first or 8 meV in the second, and that gain is counted. One that runs out of steps may have up to 50 meV left. The size correction (after Kumagai and Oba) uses a static permittivity of 15.0 to 18.8 by axis.", "The remaining notes are on the crystal's structure and ground state.", "The gap in r²SCAN is typically 20 to 30% too narrow, by our tests."], "caution": "Some of these results are doubtful; see the notes after them.", "values": {"host_band_gap_eV": 4.27, "stable_charges": [0], "transition_levels": [], "formation_energy_with_fermi_level_at_valence_band_top_eV": {"0": 0.57, "-1": 5.17, "-2": 9.96}, "formation_energy_with_fermi_level_in_mid_gap_eV": 0.57, "growth_for_these_energies": {"favours_the_defect": "most", "chemical_potentials_from_elements_at_0_K_eV": {"Ba": 0.0, "Ca": -0.92}, "in_equilibrium_with": ["the phases into which the crystal would decompose, in its place", "solid BaO from the Materials Project", "solid CaO from the Materials Project"]}}, "structure": {"cell": {"a": 6.256, "b": 3.713, "c": 12.127}, "sites": [["Ba", "4c", 0.0896, 0.25, 0.1421], ["Ca", "4c", 0.413, 0.25, 0.8926], ["O", "4c", 0.1561, 0.25, 0.752], ["O", "4c", 0.2158, 0.25, 0.4817]], "relaxed_in": "r²SCAN", "starting_structure": "a calculated one from the Materials Project"}, "ground_state": {"method": "r²SCAN", "program": "our DFT code", "energy_above_hull_meV_per_atom": 59, "magnetic_order": "none"}, "notes_on_the_results": {"notes": ["Aligned by the mean electrostatic potential, HSE06's valence-band top lies 0.72 eV below r²SCAN's, and its conduction-band bottom 0.33 eV above r²SCAN's, whose gap is 3.22 eV with the supercell's settings. Unless it is said below, a deep level stays put while those edges move, so its depth changes by that edge's shift.", "The formation energies and levels are from single points in our DFT code with r²SCAN, at the same k-point, on the structures that VASP relaxed: the perfect cell's and the defect's at charges of +2, 0, −1 and −2, and also as the trapped hole distorts it. The elements' energies are our DFT code's too, as the chemical potentials are. The structures, the spins, the orbitals that decide which states count and the relaxation that follows a capture are VASP's. So are r²SCAN's own gap and band edges above, and the energy by which the perfect crystal traps a carrier, which therefore compares only roughly with the energies here.", "No negative state was found to be stable in the gap (though the crossing (0/−1) lies only 0.33 eV inside the conduction band).", "At a charge of 0, it has 5 O at 2.52 to 2.62 Å, where Ca had 5 O at 2.29 to 2.43 Å. At a charge of +1 the defect has the localised hole. It is shared by two O, which close from 3.06 to 2.69 Å and hold 47% and 34% of its orbital.", "These energies put the crystal 59 meV per atom above its competing phases of other formulas, so it is taken as level with them, which narrows the chemical potentials' range or fixes them.", "The following capture's numbers are only for information, and aren't settled, since the energy of one of its two charges isn't. At a charge of +1 the defect can capture an electron from the conduction-band bottom, which frees 3.72 eV. The atoms then move, by 2.8 amu^½ Å in mass-weighted distance, and give 0.97 eV to phonons, so the emission peaks at 2.74 eV. Of that relaxation, 0.34 eV is the correction for the cell's size, mostly for the ions' polarisation beyond it. The motion and its forces are only those within the cell. By the forces that set off that motion, the phonons' mean energy is 43 meV, and so the Huang–Rhys factor is 23. That makes the band 0.48 eV wide at half its height in the cold, and 0.58 eV at 300 K. The two states' parabolas cross 1.9 eV up, which is the classical barrier to capture without light. Any error in HSE06's gap passes into these energies.", "A hole traps itself beside it by 0.53 eV, and in the perfect crystal by 0.44 eV, both by VASP, so the defect hardly binds it, and the energy and levels at a charge of +1 aren't counted.", "These numbers aren't settled, and are only for information. With the Fermi level at the valence-band top, the formation energy came out at 1.41 eV at a charge of +2 and 0.02 eV at +1. A localised carrier's energy is from an orbital of the distorted cell without it, and moves with its band edge from r²SCAN to HSE06. Counted from the valence-band top, the runs put the level (+1/0) at 0.55 eV.", "O₂ is taken as no richer than at 1000 K and 1 bar, and all else is at 0 K. No growth is in equilibrium with so unstable a crystal. Its own atoms' chemical potentials are on average 0.06 eV higher than those that are used, and one element's may be many times that, which would shift the formation energies, but not the levels.", "At a charge of −1 and −2, where it isn't stable, the last carriers may be the band's own, which only so small a cell holds near the defect. An electron that might trap itself beside it wasn't sought. Only the nearest neighbours are listed, so longer bonds may be left out. HSE06 often makes so wide a gap too narrow, by a few tenths of an eV or, in the widest, by over 2 eV, so levels may lie further from one edge or both than is given, and one just inside the true gap may be missed. The edges' error also passes into the formation energies of charged states, and of those with a shallow or localised carrier."]}, "run_times": {"this_property": ["Our DFT code, r²SCAN single point (16 atoms, 30 k-points): 11 s on 4 vCPUs (AMD EPYC).", "Our DFT code, HSE06 single point with band energies (16 atoms, 30 k-points, bands at 1 k-point): 40 s on 16 vCPUs (AMD EPYC).", "Our DFT code, r²SCAN single point with band energies (16 atoms, 64 k-points, bands at 4 k-points): 14 s on 4 vCPUs (AMD EPYC).", "Our DFT code, r²SCAN DFPT Γ-point phonons, permittivity and Born charges with their ground state (16 atoms, 30 k-points, further k-points of its own for the field's response): 34 s on 16 vCPUs (AMD EPYC).", "pydefect, finite-size charge corrections, 21 runs: 2 to 5 s each on 4 vCPUs (AMD EPYC), summing to 61 s.", "Our DFT code, r²SCAN single point, 6 runs (64 atoms, 1 k-point): from 14 s to 3.7 min (spin-polarised, charged cell) on 4 vCPUs (Intel Xeon), summing to 8.1 min.", "Our DFT code, r²SCAN single point with band energies (16 atoms, 64 k-points, bands at 14 k-points): 82 s on 4 vCPUs (Intel Xeon).", "Its runs, timed or not, include those on the perfect crystal, and any on an element, but not those behind its hull of competing phases."]}}